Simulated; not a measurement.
{"formula": "Zr2RhPt5", "space_group": "Pbam", "property": "Bader charges", "method": {"name": "r²SCAN, with Bader's analysis of the density", "program": "our DFT code", "known_error": "In our tests on over 100 crystals, our DFT code's and VASP's mean charges of an element differed by 0.01 e in the median, and by about 0.3 e at most, in perchlorates, where our DFT code's match a calculation with all the electrons."}, "notes": ["A Bader charge is not an oxidation state: in a salt it's usually smaller, and in an alloy it also counts how the atoms share the space.", "Our own script averages the atoms' charges, and gives any maximum of the density on a bond between two like atoms of a non-metal or metalloid to those atoms.", "Electrons between the atoms, as in an electride, count as an atom's unless the density has a maximum there.", "The values leave out spin–orbit coupling."], "values": {"mean_charges_e": {"Zr": 1.92, "Rh": -0.38, "Pt": -0.69}, "mean_basin_volumes_Å3": {"Zr": 11.5, "Rh": 15.8, "Pt": 17.9}}, "structure": {"cell": {"a": 5.676, "b": 11.359, "c": 3.982}, "sites": [["Zr", "4g", 0.2416, 0.1219, 0], ["Rh", "2b", 0, 0, 0.5], ["Pt", "2d", 0, 0.5, 0.5], ["Pt", "4g", 0.2477, 0.3752, 0], ["Pt", "4h", 0.0057, 0.7502, 0.5]], "relaxed_in": "r²SCAN", "starting_structure": "a calculated one from the Alexandria database"}, "ground_state": {"method": "r²SCAN", "program": "our DFT code", "energy_above_hull_meV_per_atom": 0, "magnetic_order": "none"}, "run_times": {"this_property": ["Our DFT code, r²SCAN single point with Bader charges (16 atoms, 324 k-points): 38 s on 16 vCPUs (Intel Xeon)."]}}